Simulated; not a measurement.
{"formula": "NbSbF10", "space_group": "P-1", "property": "dielectric response", "method": {"name": "r²SCAN perturbation theory for the field, and r²SCAN+rVV10 finite displacements for the vibrations, at 0 K", "program": "dft", "known_error": "In our tests against measurements, in r²SCAN, electronic permittivities under 5, in transition metals' compounds, were typically 10% off (4 crystals), and static ones under 20 were 4% off (85, mostly measured at room temperature)."}, "notes": ["The indices and the reflectance, at normal incidence, hold well below the gap and above the vibrations, and the polarisability is by Clausius and Mossotti's relation. A single permittivity is a mean over directions, and the single index and the reflectance follow from the mean electronic permittivity. The principal indices are listed lowest first, and the birefringence is their spread.", "Tensors have x along a and y in the plane of a and b, and a Born tensor is that of the atom at its site's listed position, with a row for each direction of the field. An element's sites are numbered in the structure's order.", "The listed frequencies are harmonic, at Γ and transverse, with each degenerate set given once. Stability away from Γ wasn't calculated.", "The values leave out spin–orbit coupling.", "The remaining notes are on the crystal's structure and ground state.", "The gap of a halide in r²SCAN+rVV10 is typically 25 to 35% too narrow, by our tests."], "caution": "The crystal's structure or ground state is in some doubt; see the notes after the results.", "structure": {"cell": {"a": 5.526, "b": 7.082, "c": 9.167, "alpha": 87.46, "beta": 74.67, "gamma": 79.64}, "sites": [["Nb", "2i", 0.1698, 0.3587, 0.2123], ["Sb", "2i", 0.4712, 0.2316, 0.6876], ["F", "2i", -0.0309, 0.8172, 0.8606], ["F", "2i", 0.0438, 0.3345, 0.4171], ["F", "2i", 0.2099, 0.4644, 0.7411], ["F", "2i", 0.2018, 0.5356, 0.0567], ["F", "2i", 0.2139, 0.0955, 0.6862], ["F", "2i", 0.258, 0.975, 0.3566], ["F", "2i", 0.2931, 0.5946, 0.3039], ["F", "2i", 0.4352, 0.197, 0.8955], ["F", "2i", 0.4837, 0.7017, 0.5154], ["F", "2i", 0.501, 0.2432, 0.1794]], "relaxed_in": "r²SCAN+rVV10", "starting_structure": "a measured one from the Crystallography Open Database"}, "values": {"static_permittivity": 5.55, "electronic_permittivity": 2.16, "ionic_permittivity": 3.39, "refractive_index": 1.47, "principal_refractive_indices": [1.462, 1.472, 1.479], "birefringence": 0.017, "reflectance_below_the_gap": 0.036, "electronic_polarisability_Å3_per_formula_unit": 11.4, "static_permittivity_tensor": [[6.54, -0.38, 0.37], [-0.38, 5.72, -0.17], [0.37, -0.17, 4.39]], "electronic_permittivity_tensor": [[2.17, 0, 0.01], [0, 2.14, -0.01], [0.01, -0.01, 2.18]], "born_charges_e": [{"site": "Nb", "mean": 4.79, "tensor": [[4.94, 0.09, 0.15], [-0.14, 4.54, -0.06], [-0.02, 0, 4.88]]}, {"site": "Sb", "mean": 4.21, "tensor": [[4.29, -0.18, -0.05], [0.08, 4.46, 0.16], [0.1, 0.14, 3.89]]}, {"site": "F1", "mean": -0.84, "tensor": [[-0.97, -0.52, -0.3], [-0.45, -0.96, -0.26], [-0.26, -0.29, -0.58]]}, {"site": "F2", "mean": -0.89, "tensor": [[-0.51, 0.01, 0.13], [0, -0.51, 0.19], [0.16, 0.07, -1.64]]}, {"site": "F3", "mean": -1.15, "tensor": [[-1.5, 0.88, 0.27], [0.76, -1.31, -0.25], [0.25, -0.28, -0.64]]}, {"site": "F4", "mean": -0.88, "tensor": [[-0.53, -0.02, 0], [0.02, -0.84, 0.45], [0, 0.61, -1.27]]}, {"site": "F5", "mean": -0.77, "tensor": [[-0.94, -0.14, 0.01], [-0.21, -0.79, -0.02], [-0.06, -0.04, -0.58]]}, {"site": "F6", "mean": -0.85, "tensor": [[-0.76, 0.28, 0.02], [0.31, -1.19, 0], [0.03, 0, -0.6]]}, {"site": "F7", "mean": -1.15, "tensor": [[-1.46, -0.88, -0.27], [-0.79, -1.34, -0.27], [-0.23, -0.27, -0.66]]}, {"site": "F8", "mean": -0.83, "tensor": [[-0.58, 0.04, -0.04], [0.01, -0.66, -0.04], [-0.04, -0.03, -1.24]]}, {"site": "F9", "mean": -0.8, "tensor": [[-0.64, 0.01, -0.06], [0, -0.68, 0.14], [-0.07, 0.15, -1.07]]}, {"site": "F10", "mean": -0.85, "tensor": [[-1.35, 0.43, 0.13], [0.43, -0.71, -0.05], [0.14, -0.07, -0.48]]}], "infrared_active_frequencies_cm-1": [57, 63, 79, 100, 115, 133, 140, 144, 156, 174, 177, 186, 203, 210, 221, 229, 243, 261, 269, 285, 295, 309, 322, 490, 546, 633, 664, 681, 689, 696, 714, 734, 761], "permittivity_that_each_adds": [0.37, 0.11, 0.11, 0.06, 0.12, 0.06, 0.34, 0.3, 0.39, 0.16, 0.03, 0.05, 0.32, 0.07, 0.06, 0.15, 0.03, 0.01, 0.07, 0.04, 0.03, 0.01, 0.03, 0.1, 0.07, 0.04, 0.05, 0.04, 0.1, 0.02, 0.04, 0.05, 0.02], "other_optical_frequencies_cm-1": [39, 44, 49, 59, 71, 74, 88, 112, 138, 144, 149, 177, 180, 188, 194, 198, 212, 227, 235, 250, 265, 281, 283, 300, 309, 324, 490, 540, 636, 663, 681, 692, 694, 734, 751, 770], "highest_polar_longitudinal_frequency_cm-1": 780}, "ground_state": {"method": "r²SCAN+rVV10", "program": "dft", "energy_above_hull_meV_per_atom": 0, "magnetic_order": "none"}, "notes_on_the_results": {"notes": ["Of the 3.39 that the ions add to the mean permittivity, 0.39 comes from the vibration at 156 cm⁻¹ (kinetic energy 86% F), 0.37 from that at 57 cm⁻¹ (77% F and 16% Nb) and 0.34 from that at 140 cm⁻¹ (65% F and 29% Nb). The polar vibrations' mean frequency, weighted by what each adds and taken over inverse squares, is 116 cm⁻¹.", "The lowest optical vibration's kinetic energy is 72% F and 23% Sb, and the highest one's 80% F and 18% Nb.", "The structure's symmetry forbids piezoelectricity.", "The remaining notes are on the crystal's structure and ground state.", "The crystal's relaxation moved far from the starting structure.", "Its volume ends 10% smaller than in the measured structure from which it began. The calculation leaves out thermal and zero-point expansion."]}, "run_times": {"this_property": ["r²SCAN+rVV10 finite-difference Γ-point phonons with their ground state (24 atoms, 32 k-points): 5.2 min on 16 vCPUs (AMD EPYC).", "r²SCAN DFPT permittivity and Born charges with their ground state (24 atoms, 32 k-points, further k-points of its own for the field's response): 16 s on 16 vCPUs (AMD EPYC).", "Together these used 88 vCPU-minutes."]}}